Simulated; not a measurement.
{"formula": "Ti5Mn4Rh", "space_group": "P4/mmm", "property": "electric field gradients and quadrupole couplings", "method": {"name": "r²SCAN", "program": "dft", "known_error": "In our tests on 74 crystals, none a known magnet or with a U, 83 quadrupole couplings lay typically 10% from the measured ones, but small ones can be far off, and in four salts with nearly degenerate d orbitals Fe's Mössbauer splittings were mostly 1.6 to 3 times too large."}, "notes": ["The gradients are for atoms at rest. Vzz is the tensor's principal value of largest size. A coupling is the size of eQVzz/h, for the isotope's tabulated quadrupole moment Q (Stone, IAEA, INDC(NDS)-0833, 2021). A site's number counts its element's sites in the structure's order.", "The gradients are those of the magnetic state, whose order, uneven filling of the orbitals or slight distortion can give a site a gradient or an asymmetry that the structure's symmetry forbids. Where it makes a site's atoms differ, the largest is given. An NQR line leaves out the hyperfine field of that order, which would split it.", "The remaining notes are on the crystal's structure and ground state.", "r²SCAN can give a metal moments that are too large, or that the real one lacks, and can choose the wrong order."], "caution": "Some of these results are doubtful; see the notes after them.", "structure": {"cell": {"a": 3.01, "c": 15.162}, "sites": [["Ti", "1a", 0, 0, 0], ["Ti", "2g", 0, 0, 0.204], ["Ti", "2g", 0, 0, 0.3931], ["Mn", "2h", 0.5, 0.5, 0.0998], ["Mn", "2h", 0.5, 0.5, 0.3001], ["Rh", "1d", 0.5, 0.5, 0.5]], "relaxed_in": "r²SCAN", "starting_structure": "a calculated one from the Open Quantum Materials Database"}, "values": {"sites": {"Ti1": {"Vzz_1e21_V_per_m2": 0.58, "asymmetry": 0.0, "isotope": "49Ti", "quadrupole_coupling_size_MHz": 3.44, "highest_NQR_line_MHz": 0.738}, "Ti2": {"Vzz_1e21_V_per_m2": -0.31, "asymmetry": 0.0, "isotope": "49Ti", "quadrupole_coupling_size_MHz": 1.87, "highest_NQR_line_MHz": 0.402}, "Ti3": {"Vzz_1e21_V_per_m2": -0.02}, "Mn1": {"Vzz_1e21_V_per_m2": -0.26, "asymmetry": 0.0, "Vzz_axis": "along c", "isotope": "55Mn", "quadrupole_coupling_size_MHz": 2.1, "highest_NQR_line_MHz": 0.629}, "Mn2": {"Vzz_1e21_V_per_m2": 1.83, "asymmetry": 0.0, "Vzz_axis": "along c", "isotope": "55Mn", "quadrupole_coupling_size_MHz": 14.6, "highest_NQR_line_MHz": 4.39}, "Rh": {"Vzz_1e21_V_per_m2": -2.69, "asymmetry": 0.0}}}, "ground_state": {"method": "r²SCAN", "program": "dft", "energy_above_hull_meV_per_atom": 4, "magnetic_order": "antiferromagnetic", "kind_of_order_is_decided_in_this_method": false}, "notes_on_the_results": {"notes": ["At Mn1, a coarser mesh of k-points changes the gradient by 5%.", "By Löwdin's projections, Mn1's d orbitals hold 5.90 electrons, and dxy + dx²−y² − (dxz + dyz)/2 − dz² is +0.01, with z along the axis of Vzz; Mn2's d orbitals hold 6.04 electrons, and dxy + dx²−y² − (dxz + dyz)/2 − dz² is −0.03, with z along the axis of Vzz. These counts move charge from anions to cations, so they compare only between sites with like neighbours, and to about 0.03 electron. A positive imbalance makes Vzz more positive, but uneven p orbitals, which aren't counted, often outweigh it.", "At Ti1, Ti2, Ti3 and Rh, a coarser mesh of k-points may change the gradient by up to a quarter, or by 0.04 × 10²¹ V/m² where it is small.", "At Ti3 the asymmetry comes out as 0.00, and 49Ti's coupling and highest NQR line as 0.146 and 0.031 MHz. Only Vzz is given as a value, and it shows only that the gradient is near zero, since in a metal so small a one may be mostly the k-mesh's noise.", "The remaining notes are on the crystal's structure and ground state.", "The magnetic order is undecided, since the lowest states are too close to rank with confidence."]}, "run_times": {"this_property": ["r²SCAN single point with electric field gradients, 2 runs (20 atoms, spin-polarised): 2.6 min (324 k-points) and 2.8 min (900 k-points) on 16 vCPUs (AMD EPYC).", "r²SCAN single point (20 atoms, 338 k-points, spin-polarised): 2.3 min on 16 vCPUs (AMD EPYC).", "Together these used 2.0 vCPU-hours."]}}